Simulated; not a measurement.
{"material": "amorphous Ti₇₂Ta₂₁Lu₇ oxide", "nominal_atomic_percent": {"Lu": 2.28, "O": 67.43, "Ta": 6.84, "Ti": 23.45}, "how_its_cells_were_made": "The learned potential PET-MAD-S 1.6 cooled 6 melts of about 100 atoms (starting temperature 3000 to 3200 K) at 66 to 71 K/ps, with its pressure corrected to DFT's, to 45% of their starting temperature, and then to 300 K in a few ps. VASP, in r²SCAN+rVV10 without spin, then relaxed each glass's atoms and volume at 0 K. Springs kept the hot anions from pairing. So fast a quench leaves more disorder than a real glass has, and the composition may really crystallise or unmix.", "cell": "Number 2 of 5. One cell's values scatter about the glass's.", "atoms_in_the_cell": {"Lu": 1, "O": 67, "Ta": 7, "Ti": 24}, "structure": {"method": "A learned potential's quench, last relaxed in r²SCAN+rVV10 by our DFT code.", "cubic_cell_side_angstrom": 10.581, "positions_angstrom": {"Lu": [[2.25, 5.94, 0.35]], "O": [[0.94, 7.71, 10.41], [3.82, 1.0, 7.16], [8.23, 5.91, 9.06], [4.15, 3.29, 7.75], [9.8, 10.0, 7.1], [1.57, 8.27, 7.02], [6.75, 6.64, 1.59], [3.64, 5.85, 6.93], [0.2, 8.3, 4.8], [7.88, 9.78, 2.09], [6.64, 2.66, 8.48], [10.13, 0.41, 4.66], [8.28, 0.32, 10.12], [5.22, 0.04, 2.72], [3.23, 7.91, 0.83], [2.26, 3.46, 4.41], [2.94, 10.37, 0.97], [0.11, 5.63, 4.14], [8.43, 7.17, 3.47], [3.71, 2.24, 1.84], [0.47, 10.35, 10.41], [8.3, 8.21, 10.38], [5.84, 8.51, 4.13], [0.78, 2.67, 10.15], [3.2, 9.5, 8.93], [5.56, 9.7, 0.08], [8.66, 4.51, 1.65], [8.86, 6.6, 6.17], [9.55, 1.79, 1.26], [1.43, 6.55, 2.36], [10.11, 2.97, 5.36], [0.59, 9.04, 2.44], [8.86, 3.21, 9.84], [6.05, 4.07, 2.36], [4.38, 1.61, 9.94], [6.07, 5.16, 8.3], [8.41, 1.43, 6.4], [9.63, 7.14, 1.45], [1.64, 2.68, 6.87], [2.0, 4.83, 8.74], [9.91, 4.28, 7.74], [3.86, 1.32, 4.67], [10.38, 1.59, 8.17], [6.19, 0.17, 5.52], [1.38, 0.97, 2.97], [6.22, 5.9, 4.21], [2.87, 9.49, 3.96], [6.35, 0.04, 8.18], [3.37, 6.77, 9.13], [7.91, 4.02, 6.48], [4.24, 4.64, 10.4], [0.05, 5.29, 10.48], [4.7, 3.9, 5.37], [0.87, 3.71, 2.11], [3.22, 4.77, 2.18], [7.78, 1.8, 3.51], [4.15, 9.12, 6.21], [8.22, 8.92, 5.49], [0.88, 5.7, 6.4], [10.33, 7.27, 8.28], [1.58, 0.16, 5.99], [8.43, 4.48, 4.22], [5.86, 7.75, 9.25], [6.1, 6.98, 6.42], [6.36, 1.71, 1.03], [3.27, 6.19, 4.44], [7.84, 8.67, 7.93]], "Ta": [[4.6, 0.58, 1.02], [10.04, 8.21, 6.63], [7.57, 10.35, 6.64], [7.89, 1.05, 1.82], [7.94, 4.05, 8.42], [3.38, 2.59, 5.96], [4.61, 10.02, 4.43]], "Ti": [[4.77, 5.7, 5.35], [10.58, 1.19, 6.26], [1.97, 6.48, 7.54], [10.46, 7.24, 3.16], [4.13, 8.33, 9.91], [0.79, 3.39, 8.42], [7.17, 9.54, 9.61], [1.96, 5.3, 3.62], [4.56, 3.86, 1.43], [2.85, 9.8, 7.13], [1.04, 10.05, 4.07], [9.73, 4.99, 5.81], [1.5, 9.18, 0.82], [9.83, 6.92, 10.04], [5.15, 1.64, 8.38], [10.01, 3.74, 0.83], [8.33, 2.8, 4.98], [7.96, 7.94, 1.68], [7.11, 7.51, 4.86], [7.36, 5.25, 2.75], [6.92, 6.95, 8.09], [2.08, 2.53, 2.79], [4.26, 4.96, 8.55], [10.05, 1.17, 9.95]]}}, "density": {"method": "The volume that VASP's r²SCAN+rVV10 gave after the learned potential's quench.", "known_error": "It was 4% from the measured density (root mean square) in 45 oxide glasses and dense films.", "g_per_cm3": 5.13}, "thermal_conductivity": {"method": "Calculated by the harmonic theory of Allen and Feldman, in r²SCAN+rVV10 without spin, by our plane-wave PAW DFT code. That relaxed the cell's atoms again at its volume, to 0.003 eV/Å, and found its force constants by perturbation theory, at 500 eV and Γ. They were interpolated to 4×4×4 wavevectors, with the long-ranged forces of the Born charges. A mode's diffusivity sums its couplings to the others by the heat flux, and we gave that sum's delta function a Gaussian's standard deviation of 1.2 meV, which is four spacings of the lower half of the modes. The modes have Bose–Einstein statistics, and the structure is frozen at every temperature. Anharmonicity, the long free paths of sound waves, any electrons' heat and a film's interfaces are left out.", "known_error": "It usually reads low, and it failed its check on films. For about 55 bulk oxide glasses at room temperature, it gave a median 0.8 of the measured value, and 0.65 to 1.1 for eight in ten. About a quarter of those were measured as diffusivities, which we multiplied by our own heat capacities. For 19 oxide and nitride films the median was 0.8 too, but that range was 0.5 to 1.6, and it predicted the changes between one laboratory's films no better than assuming none. In–Zn and In–Ga–Zn oxides read 0.45 to 0.75, and no oxide of Hf or Zr could be checked. Other temperatures are nearly unchecked, and the cold values can be much lower still, as Si₃N₄'s was at 100 K.", "at_300_k_w_per_m_k": 1.05, "along_x_y_and_z_at_300_k_w_per_m_k": [1.0, 1.07, 1.07], "by_temperature_w_per_m_k": {"100 K": 0.467, "150 K": 0.689, "200 K": 0.85, "250 K": 0.966, "300 K": 1.05, "400 K": 1.16, "500 K": 1.22, "600 K": 1.25}}, "dielectric_response": {"method": "Perturbation theory in r²SCAN+rVV10 by our DFT code, on a shifted 2×2×2 mesh, with the ions' part from the harmonic modes at Γ. One soft mode can dominate that part in a cell.", "known_error": "These weren't themselves checked against measurements. In 356 oxide cells both constants were a median 2% above those of a method in VASP, whose static constant erred by about 25% against measured oxides. That one was 1.6 to 1.8 times too high for five of nine films with much La or Zr, and only 0.4 to 0.6 of the four highest measured constants, those of Nb₂O₅, SrTa₂O₆, LaLuO₃ and a bismuth borate.", "electronic_dielectric_constant": 5.28, "static_dielectric_constant": 27.5, "mean_born_charges_e": {"Lu": 3.85, "O": -2.66, "Ta": 6.56, "Ti": 5.37}}, "notes_on_the_results": {"remarks": ["One melt gave no relaxation. The relaxation stalled."]}, "run_times": ["r²SCAN+rVV10 relaxation, perturbation theory with a field and Allen–Feldman sums in our DFT code (99 atoms): 697 s on 16 vCPUs (AMD EPYC)."]}